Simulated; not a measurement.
{"formula": "SrBi2Nb2O9", "space_group": "Cmc2_1", "property": "orbital make-up of the electronic states", "method": {"name": "r²SCAN, with Löwdin's projections of the states", "program": "our DFT code", "known_error": "In our tests on 61 crystals, our DFT code and VASP agreed within 0.05 eV on a centre and 1 point on a share nine times in ten, but another choice of orbitals often changes a share by 10 to 60% of itself, and typically moves a centre by 0.1 eV, or by 0.3 for an early metal's d and 0.7 for a metal's p."}, "notes": ["Our DFT code projects the states on free atoms' orbitals, made orthogonal by Löwdin's method, and our own script averages over energy, so counts and shares are approximate.", "A shell's centre is the mean energy of the middle 80% of its filled states, over all its element's atoms, and its marks are the means around their 10% and 90% points. Its count includes its share of the bonds, so a formally empty shell has one too.", "What a shell has below the lowest energy that is counted, as in the 2s bands of N, O and F, is left out, so its count can be short.", "Energies are from the valence-band top, and states are counted down to −12 eV, or −17 for Bi 6s. A shell may have gaps between its marks, so its centre is a mean and needn't be a level. Weight in a distant band can pull a mark far out, and the centre too.", "The shares of the highest filled and the lowest empty state are means over any states that are degenerate with them. Those within 0.3 eV can differ, since a flatter band nearby can outweigh that state.", "The rest of the states lies in shells that aren't named, such as most elements' outer s, or in no orbital, as between the atoms. Most metals' empty p shells aren't projected on, so their neighbours' counts and shares take in part of that weight.", "The empty d shell of Sr is projected on for the shares, and not for the counts.", "The d shell of Sr is wide enough to take in part of the neighbours' states, so its weight in the filled states can be too high.", "These states are calculated without spin–orbit coupling, which would split Bi 6p."], "structure": {"cell": {"a": 24.981, "b": 5.573, "c": 5.591}, "sites": [["Sr", "4a", 0, 0.25, 0], ["Bi", "8b", 0.1998, 0.2188, 0.078], ["Nb", "8b", 0.0835, 0.2504, 0.4966], ["O", "4a", 0, 0.297, 0.4636], ["O", "8b", 0.0675, 0.0188, 0.7378], ["O", "8b", 0.0847, 0.4754, 0.1987], ["O", "8b", 0.1567, 0.1833, 0.4613], ["O", "8b", 0.2501, 0.479, 0.2829]], "relaxed_in": "r²SCAN", "starting_structure": "a calculated one from the Materials Project"}, "values": {"filled_shells": {"Bi 6s": {"electrons_per_atom": 1.8, "centre_eV": -7.84, "lower_mark_eV": -9.6, "upper_mark_eV": -0.7}, "Bi 6p": {"electrons_per_atom": 1.3, "centre_eV": -3.12, "lower_mark_eV": -4.7, "upper_mark_eV": -0.9}, "Nb 4d": {"electrons_per_atom": 2.5, "centre_eV": -3.66, "lower_mark_eV": -5.0, "upper_mark_eV": -1.9}, "O 2p": {"electrons_per_atom": 4.9, "centre_eV": -2.22, "lower_mark_eV": -4.5, "upper_mark_eV": -0.5}}, "shares_within_0.3_eV_of_the_valence_band_top_percent": {"O 2p": 83, "Bi 6s": 9, "Bi 6p": 5, "Nb 4d": 1, "Sr 4d": 1, "the rest": 2}, "shares_within_0.3_eV_of_the_conduction_band_bottom_percent": {"Nb 4d": 84, "O 2p": 13, "Sr 4d": 1, "Bi 6p": 1, "the rest": 2}, "shares_of_the_highest_filled_state_percent": {"O 2p": 85, "Bi 6s": 8, "Bi 6p": 4, "Nb 4d": 1, "the rest": 2}, "shares_of_the_lowest_empty_state_percent": {"Nb 4d": 84, "O 2p": 13, "Sr 4d": 2, "Bi 6p": 1, "the rest": 1}}, "ground_state": {"method": "r²SCAN", "program": "our DFT code", "energy_above_hull_meV_per_atom": 0, "magnetic_order": "none"}, "notes_on_the_results": {"notes": ["The remaining notes are on the crystal's structure and ground state.", "Without spin–orbit coupling, a wide gap in r²SCAN of an oxide of Bi is typically within about 10% of the measured edge of absorption."]}, "run_times": {"this_property": ["Our DFT code, r²SCAN single point with density of states, 2 runs (28 atoms, 5×5×5 k-mesh, 10×10×10 k-mesh for the density of states): 2.3 to 2.5 min each on 16 vCPUs (AMD EPYC).", "Of these, the runs added for the analysis of the shells (methods run: r²SCAN) used 37 vCPU-minutes.", "Of these, the runs added for the analysis of the band edges (methods run: r²SCAN) used 41 vCPU-minutes.", "A calculation may also rest on runs that weren't added for it."]}}